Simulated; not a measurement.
{"material": "monolayer WSe₂ on Ru(10-11)", "family": "contacts to monolayer semiconductors", "design": {"channel": "WSe2", "contact": "Ru", "face": "(10-11)"}, "system": "monolayer WSe₂ on Ru(10-11)", "channel": "WSe₂", "contact": "Ru", "contact_structure": "hcp", "contact_face": "(10-11)", "method": "One unstrained sheet on a slab of the contact, relaxed in r²SCAN+rVV10 by our DFT code, with 0.1 eV of Gaussian smearing, from a structure that the learned potential PET-MAD had chosen and relaxed. The free sheet's HSE06 band edges, with spin–orbit shifts from r²SCAN in VASP, are placed by the electrostatic potential at the sheet's innermost atoms. The values are the cells' weighted mean.", "check_against_measurements": {"summary": "Against published spectra of 18 monolayers on clean conductors (such as those of Bruix et al.), hole barriers were 0.20 eV off (root mean square, and 0.64 at worst), and the change from one channel to another 0.13 eV off, while three monolayer transistors' electron barriers (Xing et al. and Liu et al.) were 0.16 to 0.63 eV under the calculated ones. The change from one contact to another is much less sure: in those spectra it was 0.23 eV off, no better than predicting no change (0.20), and in devices, mostly of thicker flakes that were calculated as one sheet, it was 0.34 eV off against 0.42, a gain that rests on one laboratory's series, with only 5 of 14 large calculated changes measured at half their size or more. One more measured contact gave no result, as its relaxation didn't settle. A later comparison, with one spectrum each of MoSSe, WSSe, PtTe₂, phosphorene, arsenene and PbI₂ (such as that of Sakano et al.), was worse: their hole barriers were 0.38 eV off (0.73 for phosphorene), and a change of channel 0.41 eV, against 0.73 for predicting none. Beyond those, only the dichalcogenides of Mo and W, PtSe₂, InSe and GaSe were compared. The other properties, the metallic compounds and most of the other contacts weren't.", "properties": {"electron barrier": {"bar": "missed, with an error of 0.23 eV in a change of contact in spectra, against 0.20 for predicting no change, though it met the bar in devices and, over all the spectra, for a change of channel", "least_change_taken_as_resolved": "0.45 eV"}, "hole barrier": {"bar": "missed, with an error of 0.23 eV in a change of contact in spectra, against 0.20 for predicting no change, though it met the bar in devices and, over all the spectra, for a change of channel", "least_change_taken_as_resolved": "0.45 eV"}}, "failed": {"a barrier's change between two contacts, against spectra": "an error in a change of 0.23 eV, against a bar of 0.40 and 0.20 for predicting no change, though it beat that against devices"}}, "limits": "This is an ideal, clean and static contact to an undoped sheet, unlike a metal that is evaporated straight onto one. The free sheet's edges are moved rigidly, which leaves out the contact's screening of the gap and the mixing of their states. Barriers read from transistors can be far lower. Only pure Fe, Co and Ni have spin, and no charge density wave is looked for. The sheet can shift one thin slab's work function by up to about 0.3 eV.", "caution": "Some of these results are doubtful; see the notes after them.", "definitions": "The electron barrier is the sheet's conduction edge less the Fermi level, and the hole barrier the Fermi level less its valence edge. The spacing is between the two facing planes of atoms. The work of separation parts the two without letting either relax.", "free_sheet": {"structure": "2H", "lattice_A": [3.299, 3.299], "ionisation_energy_eV": 5.229, "electron_affinity_eV": 3.48}, "values": {"electron_barrier_eV": 0.887, "hole_barrier_eV": 0.863, "work_function_of_slab_underside_eV": 5.045, "vacuum_level_change_on_adding_sheet_eV": -0.713, "rigid_work_of_separation_J_per_m2": 1.302, "spacing_between_outer_planes_A": 2.303}, "cells": [{"contact_thickness": "10 planes", "contact_strains": [0.0446, -0.0345], "area_A2": 131.94, "weight": 0.5, "values": {"electron_barrier_eV": 0.889, "hole_barrier_eV": 0.86, "work_function_of_slab_underside_eV": 5.052, "vacuum_level_change_on_adding_sheet_eV": -0.719, "rigid_work_of_separation_J_per_m2": 1.302, "spacing_between_outer_planes_A": 2.303}, "largest_force_eV_per_A": 0.016, "structure_from_learned_potential": {"cell_A": [[-6.598, 0.0, 0.0], [1.649, -19.998, 0.0], [0.0, 0.0, 28.156]], "symbols": ["W", "Se", "Se", "W", "Se", "Se", "W", "Se", "Se", "W", "Se", "Se", "W", "Se", "Se", "W", "Se", "Se", "W", "Se", "Se", "W", "Se", "Se", "W", "Se", "Se", "W", "Se", "Se", "W", "Se", "Se", "W", "Se", "Se", "W", "Se", "Se", "W", "Se", "Se", "Ru", "Ru", "Ru", "Ru", "Ru", "Ru", "Ru", "Ru", "Ru", "Ru", "Ru", "Ru", "Ru", "Ru", "Ru", "Ru", "Ru", "Ru", "Ru", "Ru", "Ru", "Ru", "Ru", "Ru", "Ru", "Ru", "Ru", "Ru", "Ru", "Ru", "Ru", "Ru", "Ru", "Ru", "Ru", "Ru", "Ru", "Ru", "Ru", "Ru", "Ru", "Ru", "Ru", "Ru", "Ru", "Ru", "Ru", "Ru", "Ru", "Ru", "Ru", "Ru", "Ru", "Ru", "Ru", "Ru", "Ru", "Ru", "Ru", "Ru", "Ru", "Ru", "Ru", "Ru", "Ru", "Ru", "Ru", "Ru", "Ru", "Ru", "Ru", "Ru", "Ru", "Ru", "Ru", "Ru", "Ru", "Ru", "Ru", "Ru", "Ru", "Ru", "Ru", "Ru", "Ru", "Ru", "Ru", "Ru", "Ru", "Ru", "Ru", "Ru", "Ru", "Ru", "Ru", "Ru", "Ru", "Ru", "Ru", "Ru"], "positions_A": [[-4.438, -25.637, 19.388], [-4.417, -23.723, 21.055], [-4.427, -23.704, 17.697], [-6.052, -22.777, 19.384], [-6.001, -20.869, 21.043], [-6.037, -20.875, 17.673], [-1.145, -25.667, 19.399], [-1.121, -23.734, 21.048], [-1.158, -23.757, 17.741], [-2.768, -22.748, 19.392], [-2.706, -20.851, 21.064], [-2.68, -20.848, 17.694], [-4.331, -19.927, 19.371], [-4.32, -18.015, 21.029], [-4.284, -17.998, 17.707], [-5.971, -17.047, 19.367], [-6.008, -15.173, 21.067], [-5.998, -15.076, 17.736], [-1.044, -19.912, 19.38], [-1.012, -18.007, 21.045], [-0.985, -18.016, 17.684], [-2.655, -17.041, 19.38], [-2.706, -15.187, 21.096], [-2.676, -15.135, 17.674], [-4.343, -14.205, 19.435], [-4.413, -12.322, 21.129], [-4.401, -12.273, 17.828], [-6.096, -11.37, 19.459], [-6.073, -9.459, 21.12], [-6.095, -9.51, 17.727], [-1.097, -14.194, 19.428], [-1.104, -12.335, 21.156], [-1.143, -12.314, 17.746], [-2.741, -11.373, 19.487], [-2.782, -9.433, 21.114], [-2.77, -9.498, 17.809], [-4.455, -8.518, 19.415], [-4.447, -6.593, 21.068], [-4.448, -6.617, 17.712], [-1.114, -8.522, 19.438], [-1.128, -6.586, 21.072], [-1.137, -6.648, 17.716], [-0.102, 0.019, 15.369], [-1.864, -1.962, 15.364], [-3.639, -3.964, 15.37], [-5.44, -5.958, 15.378], [-0.69, -7.906, 15.404], [-2.539, -9.923, 15.398], [-4.343, -11.968, 15.393], [0.456, -13.98, 15.372], [-1.404, -15.951, 15.37], [-3.255, -17.974, 15.377], [-0.584, -18.371, 15.15], [-4.047, -0.401, 15.162], [-5.819, -2.398, 15.09], [-1.003, -4.373, 15.066], [-2.809, -6.37, 15.068], [-4.639, -8.37, 15.058], [0.128, -10.341, 15.124], [-1.675, -12.356, 15.163], [-3.504, -14.377, 15.1], [-5.334, -16.378, 15.068], [-4.939, -18.303, 13.419], [-1.805, -0.305, 13.419], [-3.619, -2.305, 13.419], [-5.434, -4.304, 13.419], [-0.651, -6.304, 13.419], [-2.465, -8.304, 13.419], [-4.279, -10.304, 13.419], [0.504, -12.304, 13.419], [-1.31, -14.303, 13.419], [-3.125, -16.303, 13.419], [-0.429, -16.687, 13.098], [-2.243, -18.687, 13.098], [-5.707, -0.689, 13.098], [-0.924, -2.689, 13.098], [-2.738, -4.689, 13.098], [-4.553, -6.688, 13.098], [0.231, -8.688, 13.098], [-1.584, -10.688, 13.098], [-3.398, -12.688, 13.098], [-5.212, -14.688, 13.098], [-4.93, -16.608, 11.346], [-0.146, -18.608, 11.346], [-3.61, -0.61, 11.346], [-5.425, -2.61, 11.346], [-0.641, -4.61, 11.346], [-2.456, -6.609, 11.346], [-4.27, -8.609, 11.346], [0.513, -10.609, 11.346], [-1.301, -12.608, 11.346], [-3.115, -14.608, 11.346], [-0.42, -14.992, 11.018], [-2.234, -16.992, 11.018], [-4.048, -18.992, 11.018], [-0.915, -0.994, 11.018], [-2.729, -2.994, 11.018], [-4.543, -4.994, 11.018], [0.24, -6.993, 11.018], [-1.574, -8.993, 11.018], [-3.389, -10.993, 11.018], [-5.203, -12.993, 11.018], [-4.92, -14.913, 9.264], [-0.137, -16.913, 9.264], [-1.952, -18.913, 9.264], [-5.415, -0.915, 9.264], [-0.632, -2.915, 9.264], [-2.446, -4.914, 9.264], [-4.261, -6.914, 9.264], [0.522, -8.914, 9.264], [-1.292, -10.914, 9.264], [-3.106, -12.914, 9.264], [-0.411, -13.298, 8.964], [-2.225, -15.297, 8.964], [-4.039, -17.297, 8.964], [0.744, -19.297, 8.964], [-2.72, -1.299, 8.964], [-4.534, -3.299, 8.964], [0.249, -5.298, 8.964], [-1.565, -7.298, 8.964], [-3.38, -9.298, 8.964], [-5.194, -11.298, 8.964], [-4.911, -13.218, 7.273], [-0.128, -15.218, 7.273], [-1.942, -17.218, 7.273], [-3.757, -19.218, 7.273], [-0.623, -1.22, 7.273], [-2.437, -3.22, 7.273], [-4.252, -5.219, 7.273], [0.532, -7.219, 7.273], [-1.283, -9.219, 7.273], [-3.097, -11.219, 7.273], [-0.402, -11.603, 7.0], [-2.216, -13.603, 7.0], [-4.03, -15.602, 7.0], [0.753, -17.602, 7.0], [-1.061, -19.602, 7.0], [-4.525, -1.604, 7.0], [0.258, -3.604, 7.0], [-1.556, -5.604, 7.0], [-3.37, -7.603, 7.0], [-5.185, -9.603, 7.0]]}, "structure_after_dft": {"cell_A": [[-6.598, 0.0, 0.0], [1.649, -19.998, 0.0], [0.0, 0.0, 28.156]], "symbols": ["W", "Se", "Se", "W", "Se", "Se", "W", "Se", "Se", "W", "Se", "Se", "W", "Se", "Se", "W", "Se", "Se", "W", "Se", "Se", "W", "Se", "Se", "W", "Se", "Se", "W", "Se", "Se", "W", "Se", "Se", "W", "Se", "Se", "W", "Se", "Se", "W", "Se", "Se", "Ru", "Ru", "Ru", "Ru", "Ru", "Ru", "Ru", "Ru", "Ru", "Ru", "Ru", "Ru", "Ru", "Ru", "Ru", "Ru", "Ru", "Ru", "Ru", "Ru", "Ru", "Ru", "Ru", "Ru", "Ru", "Ru", "Ru", "Ru", "Ru", "Ru", "Ru", "Ru", "Ru", "Ru", "Ru", "Ru", "Ru", "Ru", "Ru", "Ru", "Ru", "Ru", "Ru", "Ru", "Ru", "Ru", "Ru", "Ru", "Ru", "Ru", "Ru", "Ru", "Ru", "Ru", "Ru", "Ru", "Ru", "Ru", "Ru", "Ru", "Ru", "Ru", "Ru", "Ru", "Ru", "Ru", "Ru", "Ru", "Ru", "Ru", "Ru", "Ru", "Ru", "Ru", "Ru", "Ru", "Ru", "Ru", "Ru", "Ru", "Ru", "Ru", "Ru", "Ru", "Ru", "Ru", "Ru", "Ru", "Ru", "Ru", "Ru", "Ru", "Ru", "Ru", "Ru", "Ru", "Ru", "Ru", "Ru", "Ru"], "positions_A": [[-4.426, -25.611, 19.31], [-4.408, -23.738, 21.006], [-4.425, -23.684, 17.571], [-6.013, -22.785, 19.33], [-5.982, -20.88, 20.993], [-6.016, -20.865, 17.646], [-1.122, -25.668, 19.341], [-1.108, -23.734, 20.974], [-1.147, -23.746, 17.69], [-2.784, -22.757, 19.345], [-2.694, -20.869, 21.017], [-2.667, -20.844, 17.652], [-4.308, -19.918, 19.338], [-4.309, -18.015, 20.999], [-4.273, -17.983, 17.672], [-5.963, -17.052, 19.348], [-6.018, -15.176, 21.041], [-6.011, -15.09, 17.697], [-1.036, -19.914, 19.356], [-1.007, -18.013, 21.012], [-0.978, -18.016, 17.654], [-2.65, -17.032, 19.357], [-2.71, -15.184, 21.075], [-2.703, -15.118, 17.648], [-4.348, -14.218, 19.416], [-4.417, -12.319, 21.091], [-4.402, -12.284, 17.803], [-6.094, -11.361, 19.428], [-6.064, -9.448, 21.071], [-6.084, -9.517, 17.656], [-1.106, -14.197, 19.409], [-1.096, -12.334, 21.119], [-1.137, -12.32, 17.712], [-2.731, -11.379, 19.463], [-2.773, -9.418, 21.056], [-2.756, -9.518, 17.767], [-4.452, -8.528, 19.362], [-4.44, -6.583, 20.987], [-4.415, -6.631, 17.649], [-1.091, -8.523, 19.382], [-1.105, -6.578, 21.001], [-1.128, -6.644, 17.648], [-0.108, 0.016, 15.371], [-1.874, -1.965, 15.355], [-3.635, -3.988, 15.361], [-5.425, -5.98, 15.375], [-0.666, -7.918, 15.393], [-2.511, -9.945, 15.388], [-4.31, -11.983, 15.381], [0.484, -13.988, 15.373], [-1.37, -15.971, 15.358], [-3.25, -17.984, 15.378], [-0.582, -18.384, 15.144], [-4.043, -0.413, 15.154], [-5.799, -2.426, 15.095], [-0.972, -4.392, 15.071], [-2.786, -6.398, 15.077], [-4.61, -8.397, 15.056], [0.153, -10.361, 15.118], [-1.644, -12.377, 15.152], [-3.458, -14.404, 15.092], [-5.305, -16.404, 15.058], [-4.939, -18.303, 13.428], [-1.805, -0.305, 13.428], [-3.619, -2.305, 13.428], [-5.434, -4.304, 13.428], [-0.651, -6.304, 13.428], [-2.465, -8.304, 13.428], [-4.279, -10.304, 13.428], [0.504, -12.304, 13.428], [-1.31, -14.303, 13.428], [-3.125, -16.303, 13.428], [-0.429, -16.687, 13.098], [-2.243, -18.687, 13.098], [-5.707, -0.689, 13.098], [-0.924, -2.689, 13.098], [-2.738, -4.689, 13.098], [-4.553, -6.688, 13.098], [0.231, -8.688, 13.098], [-1.584, -10.688, 13.098], [-3.398, -12.688, 13.098], [-5.212, -14.688, 13.098], [-4.93, -16.608, 11.361], [-0.146, -18.608, 11.361], [-3.61, -0.61, 11.361], [-5.425, -2.61, 11.361], [-0.641, -4.61, 11.361], [-2.456, -6.609, 11.361], [-4.27, -8.609, 11.361], [0.513, -10.609, 11.361], [-1.301, -12.608, 11.361], [-3.115, -14.608, 11.361], [-0.42, -14.992, 11.035], [-2.234, -16.992, 11.035], [-4.048, -18.992, 11.035], [-0.915, -0.994, 11.035], [-2.729, -2.994, 11.035], [-4.543, -4.994, 11.035], [0.24, -6.993, 11.035], [-1.574, -8.993, 11.035], [-3.389, -10.993, 11.035], [-5.203, -12.993, 11.035], [-4.92, -14.913, 9.292], [-0.137, -16.913, 9.292], [-1.952, -18.913, 9.292], [-5.415, -0.915, 9.292], [-0.632, -2.915, 9.292], [-2.446, -4.914, 9.292], [-4.261, -6.914, 9.292], [0.522, -8.914, 9.292], [-1.292, -10.914, 9.292], [-3.106, -12.914, 9.292], [-0.411, -13.298, 8.975], [-2.225, -15.297, 8.975], [-4.039, -17.297, 8.975], [0.744, -19.297, 8.975], [-2.72, -1.299, 8.975], [-4.534, -3.299, 8.975], [0.249, -5.298, 8.975], [-1.565, -7.298, 8.975], [-3.38, -9.298, 8.975], [-5.194, -11.298, 8.975], [-4.911, -13.218, 7.314], [-0.128, -15.218, 7.314], [-1.942, -17.218, 7.314], [-3.757, -19.218, 7.314], [-0.623, -1.22, 7.314], [-2.437, -3.22, 7.314], [-4.252, -5.219, 7.314], [0.532, -7.219, 7.314], [-1.283, -9.219, 7.314], [-3.097, -11.219, 7.314], [-0.402, -11.603, 7.041], [-2.216, -13.603, 7.041], [-4.03, -15.602, 7.041], [0.753, -17.602, 7.041], [-1.061, -19.602, 7.041], [-4.525, -1.604, 7.041], [0.258, -3.604, 7.041], [-1.556, -5.604, 7.041], [-3.37, -7.603, 7.041], [-5.185, -9.603, 7.041]]}}, {"contact_thickness": "12 planes", "contact_strains": [0.0446, -0.0345], "area_A2": 131.94, "weight": 0.5, "values": {"electron_barrier_eV": 0.884, "hole_barrier_eV": 0.865, "work_function_of_slab_underside_eV": 5.037, "vacuum_level_change_on_adding_sheet_eV": -0.707, "rigid_work_of_separation_J_per_m2": 1.301, "spacing_between_outer_planes_A": 2.302}, "largest_force_eV_per_A": 0.021, "structure_from_learned_potential": {"cell_A": [[-6.598, 0.0, 0.0], [1.649, -19.998, 0.0], [0.0, 0.0, 30.213]], "symbols": ["W", "Se", "Se", "W", "Se", "Se", "W", "Se", "Se", "W", "Se", "Se", "W", "Se", "Se", "W", "Se", "Se", "W", "Se", "Se", "W", "Se", "Se", "W", "Se", "Se", "W", "Se", "Se", "W", "Se", "Se", "W", "Se", "Se", "W", "Se", "Se", "W", "Se", "Se", "Ru", "Ru", "Ru", "Ru", "Ru", "Ru", "Ru", "Ru", "Ru", "Ru", "Ru", "Ru", "Ru", "Ru", "Ru", "Ru", "Ru", "Ru", "Ru", "Ru", "Ru", "Ru", "Ru", "Ru", "Ru", "Ru", "Ru", "Ru", "Ru", "Ru", "Ru", "Ru", "Ru", "Ru", "Ru", "Ru", "Ru", "Ru", "Ru", "Ru", "Ru", "Ru", "Ru", "Ru", "Ru", "Ru", "Ru", "Ru", "Ru", "Ru", "Ru", "Ru", "Ru", "Ru", "Ru", "Ru", "Ru", "Ru", "Ru", "Ru", "Ru", "Ru", "Ru", "Ru", "Ru", "Ru", "Ru", "Ru", "Ru", "Ru", "Ru", "Ru", "Ru", "Ru", "Ru", "Ru", "Ru", "Ru", "Ru", "Ru", "Ru", "Ru", "Ru", "Ru", "Ru", "Ru", "Ru", "Ru", "Ru", "Ru", "Ru", "Ru", "Ru", "Ru", "Ru", "Ru", "Ru", "Ru", "Ru", "Ru", "Ru", "Ru", "Ru", "Ru", "Ru", "Ru", "Ru", "Ru", "Ru", "Ru", "Ru", "Ru", "Ru", "Ru", "Ru", "Ru", "Ru", "Ru", "Ru", "Ru"], "positions_A": [[-8.295, -27.92, 21.436], [-8.26, -26.016, 23.102], [-8.234, -26.023, 19.742], [-9.902, -25.049, 21.436], [-9.952, -23.195, 23.152], [-9.922, -23.144, 19.731], [-4.984, -27.935, 21.426], [-4.97, -26.024, 23.085], [-4.935, -26.006, 19.764], [-6.622, -25.055, 21.424], [-6.656, -23.18, 23.124], [-6.647, -23.084, 19.792], [-8.343, -22.202, 21.485], [-8.351, -20.343, 23.213], [-8.39, -20.321, 19.802], [-9.988, -19.381, 21.544], [-10.031, -17.442, 23.172], [-10.02, -17.507, 19.866], [-4.992, -22.214, 21.491], [-5.063, -20.33, 23.185], [-5.051, -20.281, 19.885], [-6.746, -19.378, 21.516], [-6.724, -17.467, 23.178], [-6.747, -17.518, 19.785], [-8.363, -16.531, 21.495], [-8.378, -14.594, 23.128], [-8.387, -14.659, 19.773], [-10.045, -13.68, 21.453], [-10.022, -11.745, 23.101], [-10.058, -11.769, 19.796], [-5.107, -16.526, 21.473], [-5.099, -14.601, 23.124], [-5.099, -14.627, 19.766], [-6.739, -13.65, 21.442], [-6.72, -11.735, 23.108], [-6.73, -11.716, 19.75], [-8.356, -10.788, 21.439], [-8.304, -8.881, 23.098], [-8.34, -8.886, 19.728], [-5.071, -10.759, 21.446], [-5.01, -8.863, 23.119], [-4.984, -8.857, 19.748], [-0.054, 0.03, 17.448], [-1.853, -1.982, 17.427], [-3.714, -3.954, 17.425], [-5.564, -5.977, 17.432], [-0.761, -7.98, 17.424], [-2.524, -9.962, 17.418], [-4.3, -11.964, 17.425], [0.498, -13.958, 17.434], [-1.351, -15.906, 17.459], [-3.2, -17.924, 17.453], [-0.533, -18.34, 17.18], [-3.983, -0.359, 17.218], [-5.812, -2.379, 17.154], [-1.044, -4.38, 17.124], [-2.892, -6.373, 17.206], [-4.706, -8.4, 17.217], [0.12, -10.397, 17.144], [-1.662, -12.373, 17.121], [-3.469, -14.37, 17.123], [-5.3, -16.37, 17.114], [-4.939, -18.303, 15.476], [-1.805, -0.305, 15.476], [-3.619, -2.305, 15.476], [-5.434, -4.304, 15.476], [-0.651, -6.304, 15.476], [-2.465, -8.304, 15.476], [-4.279, -10.304, 15.476], [0.504, -12.304, 15.476], [-1.31, -14.303, 15.476], [-3.125, -16.303, 15.476], [-0.429, -16.687, 15.155], [-2.243, -18.687, 15.155], [-5.707, -0.689, 15.155], [-0.924, -2.689, 15.155], [-2.738, -4.689, 15.155], [-4.553, -6.688, 15.155], [0.231, -8.688, 15.155], [-1.584, -10.688, 15.155], [-3.398, -12.688, 15.155], [-5.212, -14.688, 15.155], [-4.93, -16.608, 13.395], [-0.146, -18.608, 13.395], [-3.61, -0.61, 13.395], [-5.425, -2.61, 13.395], [-0.641, -4.61, 13.395], [-2.456, -6.609, 13.395], [-4.27, -8.609, 13.395], [0.513, -10.609, 13.395], [-1.301, -12.608, 13.395], [-3.115, -14.608, 13.395], [-0.42, -14.992, 13.065], [-2.234, -16.992, 13.065], [-4.048, -18.992, 13.065], [-0.915, -0.994, 13.065], [-2.729, -2.994, 13.065], [-4.543, -4.994, 13.065], [0.24, -6.993, 13.065], [-1.574, -8.993, 13.065], [-3.389, -10.993, 13.065], [-5.203, -12.993, 13.065], [-4.92, -14.913, 11.358], [-0.137, -16.913, 11.358], [-1.952, -18.913, 11.358], [-5.415, -0.915, 11.358], [-0.632, -2.915, 11.358], [-2.446, -4.914, 11.358], [-4.261, -6.914, 11.358], [0.522, -8.914, 11.358], [-1.292, -10.914, 11.358], [-3.106, -12.914, 11.358], [-0.411, -13.298, 11.021], [-2.225, -15.297, 11.021], [-4.039, -17.297, 11.021], [0.744, -19.297, 11.021], [-2.72, -1.299, 11.021], [-4.534, -3.299, 11.021], [0.249, -5.298, 11.021], [-1.565, -7.298, 11.021], [-3.38, -9.298, 11.021], [-5.194, -11.298, 11.021], [-4.911, -13.218, 9.261], [-0.128, -15.218, 9.261], [-1.942, -17.218, 9.261], [-3.757, -19.218, 9.261], [-0.623, -1.22, 9.261], [-2.437, -3.22, 9.261], [-4.252, -5.219, 9.261], [0.532, -7.219, 9.261], [-1.283, -9.219, 9.261], [-3.097, -11.219, 9.261], [-0.402, -11.603, 8.965], [-2.216, -13.603, 8.965], [-4.03, -15.602, 8.965], [0.753, -17.602, 8.965], [-1.061, -19.602, 8.965], [-4.525, -1.604, 8.965], [0.258, -3.604, 8.965], [-1.556, -5.604, 8.965], [-3.37, -7.603, 8.965], [-5.185, -9.603, 8.965], [-4.902, -11.524, 7.275], [-0.119, -13.523, 7.275], [-1.933, -15.523, 7.275], [-3.748, -17.523, 7.275], [1.036, -19.523, 7.275], [-2.428, -1.525, 7.275], [-4.242, -3.525, 7.275], [-6.057, -5.524, 7.275], [-1.274, -7.524, 7.275], [-3.088, -9.524, 7.275], [-0.392, -9.908, 7.0], [-2.207, -11.908, 7.0], [-4.021, -13.908, 7.0], [0.762, -15.907, 7.0], [-1.052, -17.907, 7.0], [-2.866, -19.907, 7.0], [-6.33, -1.909, 7.0], [-1.547, -3.909, 7.0], [-3.361, -5.908, 7.0], [-5.176, -7.908, 7.0]]}, "structure_after_dft": {"cell_A": [[-6.598, 0.0, 0.0], [1.649, -19.998, 0.0], [0.0, 0.0, 30.213]], "symbols": ["W", "Se", "Se", "W", "Se", "Se", "W", "Se", "Se", "W", "Se", "Se", "W", "Se", "Se", "W", "Se", "Se", "W", "Se", "Se", "W", "Se", "Se", "W", "Se", "Se", "W", "Se", "Se", "W", "Se", "Se", "W", "Se", "Se", "W", "Se", "Se", "W", "Se", "Se", "Ru", "Ru", "Ru", "Ru", "Ru", "Ru", "Ru", "Ru", "Ru", "Ru", "Ru", "Ru", "Ru", "Ru", "Ru", "Ru", "Ru", "Ru", "Ru", "Ru", "Ru", "Ru", "Ru", "Ru", "Ru", "Ru", "Ru", "Ru", "Ru", "Ru", "Ru", "Ru", "Ru", "Ru", "Ru", "Ru", "Ru", "Ru", "Ru", "Ru", "Ru", "Ru", "Ru", "Ru", "Ru", "Ru", "Ru", "Ru", "Ru", "Ru", "Ru", "Ru", "Ru", "Ru", "Ru", "Ru", "Ru", "Ru", "Ru", "Ru", "Ru", "Ru", "Ru", "Ru", "Ru", "Ru", "Ru", "Ru", "Ru", "Ru", "Ru", "Ru", "Ru", "Ru", "Ru", "Ru", "Ru", "Ru", "Ru", "Ru", "Ru", "Ru", "Ru", "Ru", "Ru", "Ru", "Ru", "Ru", "Ru", "Ru", "Ru", "Ru", "Ru", "Ru", "Ru", "Ru", "Ru", "Ru", "Ru", "Ru", "Ru", "Ru", "Ru", "Ru", "Ru", "Ru", "Ru", "Ru", "Ru", "Ru", "Ru", "Ru", "Ru", "Ru", "Ru", "Ru", "Ru", "Ru", "Ru", "Ru"], "positions_A": [[-8.286, -27.927, 21.408], [-8.255, -26.025, 23.063], [-8.228, -26.031, 19.707], [-9.898, -25.045, 21.408], [-9.956, -23.194, 23.121], [-9.946, -23.133, 19.697], [-4.962, -27.931, 21.39], [-4.96, -26.026, 23.05], [-4.924, -25.998, 19.724], [-6.613, -25.064, 21.397], [-6.665, -23.188, 23.088], [-6.658, -23.106, 19.738], [-8.348, -22.21, 21.455], [-8.342, -20.347, 23.165], [-8.384, -20.33, 19.758], [-9.978, -19.39, 21.51], [-10.02, -17.431, 23.107], [-10.001, -17.527, 19.818], [-4.997, -22.232, 21.459], [-5.066, -20.333, 23.137], [-5.051, -20.294, 19.851], [-6.743, -19.372, 21.476], [-6.71, -17.461, 23.121], [-6.734, -17.527, 19.706], [-8.337, -16.535, 21.435], [-8.349, -14.588, 23.052], [-8.37, -14.657, 19.704], [-10.016, -13.682, 21.391], [-10.004, -11.75, 23.027], [-10.039, -11.76, 19.74], [-5.099, -16.538, 21.41], [-5.085, -14.596, 23.038], [-5.059, -14.642, 19.692], [-6.718, -13.626, 21.362], [-6.703, -11.752, 23.059], [-6.722, -11.697, 19.627], [-8.312, -10.799, 21.384], [-8.282, -8.895, 23.047], [-8.318, -8.883, 19.698], [-5.08, -10.771, 21.397], [-4.995, -8.883, 23.069], [-4.969, -8.858, 19.703], [-0.024, 0.017, 17.433], [-1.832, -1.985, 17.423], [-3.686, -3.967, 17.407], [-5.559, -5.987, 17.426], [-0.766, -7.985, 17.42], [-2.533, -9.96, 17.407], [-4.294, -11.981, 17.412], [0.508, -13.973, 17.427], [-1.331, -15.913, 17.443], [-3.171, -17.94, 17.438], [-0.513, -18.362, 17.164], [-3.966, -0.38, 17.195], [-5.776, -2.408, 17.138], [-1.02, -4.406, 17.109], [-2.9, -6.384, 17.191], [-4.712, -8.416, 17.203], [0.133, -10.429, 17.14], [-1.638, -12.391, 17.116], [-3.455, -14.398, 17.122], [-5.277, -16.398, 17.107], [-4.939, -18.303, 15.469], [-1.805, -0.305, 15.469], [-3.619, -2.305, 15.469], [-5.434, -4.304, 15.469], [-0.651, -6.304, 15.469], [-2.465, -8.304, 15.469], [-4.279, -10.304, 15.469], [0.504, -12.304, 15.469], [-1.31, -14.303, 15.469], [-3.125, -16.303, 15.469], [-0.429, -16.687, 15.156], [-2.243, -18.687, 15.156], [-5.707, -0.689, 15.156], [-0.924, -2.689, 15.156], [-2.738, -4.689, 15.156], [-4.553, -6.688, 15.156], [0.231, -8.688, 15.156], [-1.584, -10.688, 15.156], [-3.398, -12.688, 15.156], [-5.212, -14.688, 15.156], [-4.93, -16.608, 13.404], [-0.146, -18.608, 13.404], [-3.61, -0.61, 13.404], [-5.425, -2.61, 13.404], [-0.641, -4.61, 13.404], [-2.456, -6.609, 13.404], [-4.27, -8.609, 13.404], [0.513, -10.609, 13.404], [-1.301, -12.608, 13.404], [-3.115, -14.608, 13.404], [-0.42, -14.992, 13.074], [-2.234, -16.992, 13.074], [-4.048, -18.992, 13.074], [-0.915, -0.994, 13.074], [-2.729, -2.994, 13.074], [-4.543, -4.994, 13.074], [0.24, -6.993, 13.074], [-1.574, -8.993, 13.074], [-3.389, -10.993, 13.074], [-5.203, -12.993, 13.074], [-4.92, -14.913, 11.378], [-0.137, -16.913, 11.378], [-1.952, -18.913, 11.378], [-5.415, -0.915, 11.378], [-0.632, -2.915, 11.378], [-2.446, -4.914, 11.378], [-4.261, -6.914, 11.378], [0.522, -8.914, 11.378], [-1.292, -10.914, 11.378], [-3.106, -12.914, 11.378], [-0.411, -13.298, 11.046], [-2.225, -15.297, 11.046], [-4.039, -17.297, 11.046], [0.744, -19.297, 11.046], [-2.72, -1.299, 11.046], [-4.534, -3.299, 11.046], [0.249, -5.298, 11.046], [-1.565, -7.298, 11.046], [-3.38, -9.298, 11.046], [-5.194, -11.298, 11.046], [-4.911, -13.218, 9.29], [-0.128, -15.218, 9.29], [-1.942, -17.218, 9.29], [-3.757, -19.218, 9.29], [-0.623, -1.22, 9.29], [-2.437, -3.22, 9.29], [-4.252, -5.219, 9.29], [0.532, -7.219, 9.29], [-1.283, -9.219, 9.29], [-3.097, -11.219, 9.29], [-0.402, -11.603, 8.985], [-2.216, -13.603, 8.985], [-4.03, -15.602, 8.985], [0.753, -17.602, 8.985], [-1.061, -19.602, 8.985], [-4.525, -1.604, 8.985], [0.258, -3.604, 8.985], [-1.556, -5.604, 8.985], [-3.37, -7.603, 8.985], [-5.185, -9.603, 8.985], [-4.902, -11.524, 7.322], [-0.119, -13.523, 7.322], [-1.933, -15.523, 7.322], [-3.748, -17.523, 7.322], [1.036, -19.523, 7.322], [-2.428, -1.525, 7.322], [-4.242, -3.525, 7.322], [-6.057, -5.524, 7.322], [-1.274, -7.524, 7.322], [-3.088, -9.524, 7.322], [-0.392, -9.908, 7.044], [-2.207, -11.908, 7.044], [-4.021, -13.908, 7.044], [0.762, -15.907, 7.044], [-1.052, -17.907, 7.044], [-2.866, -19.907, 7.044], [-6.33, -1.909, 7.044], [-1.547, -3.909, 7.044], [-3.361, -5.908, 7.044], [-5.176, -7.908, 7.044]]}}], "notes_on_the_results": {"notes": ["the sheet is chemically bound, by over 1 J/m², so mixed states may lie in its gap, and the barriers only say where the free sheet's edges would lie"]}, "run_times": ["starting structure from the learned potential PET-MAD, 2 runs (142 to 162 atoms): 78 to 127 s each on 16 vCPUs (AMD EPYC).", "r²SCAN+rVV10 relaxation in our DFT code, 2 runs (142 to 162 atoms): 1,359 to 2,251 s each on 60 vCPUs (AMD EPYC).", "r²SCAN+rVV10 single point in our DFT code, 2 runs (142 to 162 atoms): 352 to 552 s each on 60 vCPUs (AMD EPYC).", "r²SCAN+rVV10 single points on the whole and its two parts in our DFT code, 2 runs (142 to 162 atoms): 316 to 600 s each on 60 vCPUs (AMD EPYC)."]}